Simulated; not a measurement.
{"formula": "CsRbV2Br8", "space_group": "R-3", "property": "effective masses", "method": {"name": "r²SCAN+U+rVV10 without spin–orbit coupling or phonons, as the bare bands' conductivity masses, averaged over each edge's carriers at 300 K", "program": "The DFT code and BoltzTraP2 26.3.1"}, "notes": ["A carrier's mass is the harmonic mean over directions.", "The distance to the next band is the least at one k-point, among the states within 0.1 eV of the edge.", "A density-of-states mass is that of one band with both spins which would hold as many carriers.", "The moments are held in their order, which a real crystal may have lost at 300 K. Another order, even of nearly the same energy, can halve or double a heavy mass.", "These masses can depend strongly on the U, and with the same U two codes differed by a quarter in one of our tests. Real carriers in such a crystal may hop as small polarons, which are left out.", "Coordinates of k are in the reciprocal axes of the conventional cell.", "The remaining notes are on the crystal's structure and ground state.", "In our tests on five chlorides and bromides, the gap in r²SCAN with a U was up to 1.5 eV too narrow.", "r²SCAN+U+rVV10 can choose the wrong magnetic order, or give one to a crystal that really has none."], "caution": "Some of these results are doubtful; see the notes after them.", "values": {"electron_mass_mₑ": 17, "electron_masses_by_direction_mₑ": {"in the ab plane": 16, "along c": 19}, "electron_density_of_states_mass_mₑ": 6.9, "effective_density_of_conduction_states_at_300_K_per_cm3": 4.5e+20, "conduction_bottom_at": "zone-boundary point k = (0, 0, 1.5)", "distance_to_the_next_conduction_band_of_its_spin_eV": 0.01, "distance_to_the_conduction_bottom_of_the_other_spin_eV": 0.96, "hole_mass_mₑ": 8.2, "hole_masses_by_direction_mₑ": {"in the ab plane": 9.0, "along c": 6.9}, "hole_density_of_states_mass_mₑ": 7.8, "effective_density_of_valence_states_at_300_K_per_cm3": 5.5e+20, "valence_top_at": "zone-boundary point k = (0, 0.5, 1)", "distance_to_the_next_valence_band_of_its_spin_eV": 0.01, "distance_to_the_valence_top_of_the_other_spin_eV": 1.17}, "structure": {"cell": {"a": 7.203, "c": 29.37}, "sites": [["Cs", "3a", 0, 0, 0], ["Rb", "3b", 0, 0, 0.5], ["V", "6c", 0, 0, 0.258], ["Br", "6c", 0, 0, 0.339], ["Br", "18f", -0.0067, 0.3968, 0.4363]], "relaxed_in": "r²SCAN+U+rVV10 (U = 1 eV on V)", "starting_structure": "a calculated one from the Alexandria database"}, "ground_state": {"method": "r²SCAN+U+rVV10", "program": "dft", "energy_above_hull_meV_per_atom": 88, "magnetic_order": "ferromagnetic", "kind_of_order_is_decided_in_this_method": false}, "notes_on_the_results": {"notes": ["The remaining notes are on the crystal's structure and ground state.", "The magnetic order is undecided, since the lowest states are too close to rank with confidence.", "The gap depends on the order: in r²SCAN+U+rVV10 and on the same k-points, another state, with opposed spins and no net moment, has a gap that is 0.14 eV wider."], "on_the_method": {"known_error": "We have no test on magnets or on bands as narrow as its electrons' and holes', whose masses depend strongly on the functional and the U, and whose real carriers often hop as small polarons."}}, "run_times": {"this_property": ["r²SCAN+U+rVV10 single point with band energies, 4 runs (12 atoms, 81 k-points, spin-polarised): from 22 s (bands at 35 k-points) to 1.7 min (bands at 320 k-points) on 16 vCPUs, summing to 4.0 min.", "BoltzTraP2, band interpolation and Boltzmann transport (12 atoms, 10 bands, 256 irreducible k-points): 4 s on 4 vCPUs (AMD EPYC).", "Together these used 63 vCPU-minutes."]}}